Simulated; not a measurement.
{"formula": "Ni7AlSn2As2", "space_group": "I4/mmm", "property": "relaxed structure and formation energy", "method": {"name": "r²SCAN", "program": "dft", "known_error": "On alloys and other crystals with few anions or none in our tests, it missed measured formation enthalpies by 0.05 eV per atom and volumes by 1.5% on average. Its competing phases and elements may have used any of our builds. Put on one zero, their energies agreed within 0.13 meV per atom in nine of ten, but about one magnetic run in fifty ended in another state."}, "notes": ["A learned potential took the relaxation's first steps, and DFT finished it. No distortion of lower symmetry was looked for, except any that an order of spins or orbitals brings, so the crystal may be unstable against one.", "The values with spin–orbit coupling rest on a further run, with no atom moved. All the others leave it out.", "The hull is built from a list of measured and predicted phases of these elements, in the same method. Most of those were relaxed by a learned potential and then loosely by DFT, which in a few left the potential's cell as it was.", "In our tests the cohesive energies of 22 transition metals missed by 0.4 eV per atom on average, and a compound carries its elements' errors in proportion.", "The states at the Fermi level are averaged over about 0.1 eV.", "A label such as Ni1 counts that element's sites, in the structure's order.", "Our list of phases has no other structure of this formula, so none was compared.", "r²SCAN puts grey tin, the reference for Sn, about 0.1 eV per atom too far below white tin, the metal (against the real difference in Mehl et al., arXiv:2010.07168). So a metal's formation energy can be about 0.1 eV too high for each Sn atom, as our fit to measured intermetallics also finds, with a wide scatter. That changes its energy above the hull only where elemental Sn is a competing phase."], "structure": {"cell": {"a": 3.539, "c": 28.867}, "sites": [["Ni", "2a", 0, 0, 0], ["Ni", "4e", 0, 0, 0.1923], ["Ni", "8g", 0, 0.5, 0.0615], ["Al", "2b", 0, 0, 0.5], ["Sn", "4e", 0, 0, 0.2873], ["As", "4e", 0, 0, 0.1124]], "relaxed_in": "r²SCAN", "before_relaxation": {"source": "a calculated one from the Alexandria database", "space_group": "I4/mmm", "cell": {"a": 3.578, "c": 29.183}, "sites": [["Ni", "2a", 0, 0, 0], ["Ni", "4e", 0, 0, 0.1923], ["Ni", "8g", 0, 0.5, 0.0618], ["Al", "2b", 0, 0, 0.5], ["Sn", "4e", 0, 0, 0.2874], ["As", "4e", 0, 0, 0.1127]]}}, "values": {"formation_energy_eV_per_atom": -0.258, "energy_above_hull_meV_per_atom": 76, "cohesive_energy_eV_per_atom": 4.29, "band_gap_eV": 0.0, "states_at_fermi_level_per_eV_per_atom": 0.39, "unenhanced_sommerfeld_coefficient_mJ_per_K2_per_mol_of_atoms": 0.91, "density_g_per_cm3": 7.58, "volume_Å3_per_atom": 15.07, "magnetic_order": "none", "formation_energy_with_spin_orbit_eV_per_atom": -0.257, "band_gap_with_spin_orbit_eV": 0.0, "states_at_fermi_level_with_spin_orbit_per_eV_per_atom": 0.39, "dimensions_of_bonding": 3, "is_polar": false, "nearest_neighbours_Å": {"Ni–As": 2.3, "Ni–Al": 2.5, "Ni–Sn": 2.57}, "neighbours": {"Ni1": "4 Al at 2.50 Å and 8 Ni at 2.51 Å [cuboctahedron]", "Ni2": "1 As at 2.31 Å and 5 Sn (4 at 2.57 and 1 at 2.74 Å)", "Ni3": "2 As at 2.30 Å, 6 Ni (4 at 2.50 and 2 at 2.51 Å) and 2 Al at 2.51 Å", "Al": "12 Ni (4 at 2.50 and 8 at 2.51 Å) [cuboctahedron]", "Sn": "5 Ni (4 at 2.57 and 1 at 2.74 Å) [square pyramid]", "As": "5 Ni (4 at 2.30 and 1 at 2.31 Å)"}, "shortest_distances_of_other_pairs_Å": {"Sn–Sn": 3.3, "Al–Al": 3.54}, "lowest_mixture_of_other_formulas": [{"formula": "Ni2SnAs", "space_group": "Pmmn", "share_of_atoms": 0.491, "formation_energy_eV_per_atom": -0.284, "structure_is_by_analogy": true}, {"formula": "Ni5AlAs", "space_group": "P4/mmm", "share_of_atoms": 0.307, "formation_energy_eV_per_atom": -0.369, "structure_is_by_analogy": true}, {"formula": "Ni5Al3", "space_group": "Cmmm", "share_of_atoms": 0.105, "formation_energy_eV_per_atom": -0.559, "structure_is_from": "the Materials Project"}, {"formula": "Ni6Sn5", "space_group": "C2/c", "share_of_atoms": 0.097, "formation_energy_eV_per_atom": -0.226, "structure_is_from": "our own calculations"}], "energy_above_that_mixture_meV_per_atom": 76}, "notes_on_the_results": {"notes": ["The formation energy is relative to ferromagnetic fcc Ni, fcc Al, grey Sn and black As (not its usual form).", "No lower state came from starting with parallel spins."]}, "run_times": {"relaxation_and_ground_state": ["The learned potential PET-OMat, first guess at the structure, which DFT may not use (12 atoms): 8 s on 4 vCPUs (AMD EPYC).", "r²SCAN single point, 5 runs (12 atoms): from 19 s (200 k-points, light settings) to 40 s (200 k-points, spin-polarised, light settings) on 4 vCPUs (Intel Xeon), summing to 2.5 min.", "r²SCAN relaxation (12 atoms, 256 k-points, 6 steps): 8 s on 16 vCPUs (AMD EPYC).", "r²SCAN single point with band energies (12 atoms, 256 k-points, bands at 151 k-points): 8 s on 16 vCPUs (AMD EPYC).", "r²SCAN single point with density of states (12 atoms, 121 k-points, 968-point k-mesh for the density of states): 35 s on 4 vCPUs (Intel Xeon).", "r²SCAN+SOC single point with density of states (12 atoms, 121 k-points, 968-point k-mesh for the density of states): 41 s on 16 vCPUs (Intel Xeon).", "Together these used 28 vCPU-minutes."]}}